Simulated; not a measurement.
{"formula": "ZnIn2Te4", "space_group": "I-4", "property": "barrier to an ion's migration", "of": {"ion": "Zn", "charge": 2, "mechanism": "interstitial", "path": "the easiest"}, "method": {"name": "HSE06 in a supercell, on paths from nudged elastic bands in the learned potential PET-MAD", "program": "The DFT code, with UPET 0.3.1 and ASE 3.30 for the paths", "known_error": "In our tests on 21 barriers of charged defects in insulators, nearly all of them vacancies, HSE06 missed the measured one by 0.16 eV on average and was too low in 17, where r²SCAN missed by 0.13 eV."}, "notes": ["The barrier is the least energy, above the lowest form of one isolated interstitial, at which the hops that were found join into an endless path. The energy to make the interstitial, its binding to other defects, and zero-point motion are left out.", "The potential's own figures, the hops' lengths and the size corrections come from structures that the learned potential PET-MAD relaxed and DFT didn't. The potential was trained on r²SCAN, and has no notion of charge.", "Each energy has its own size correction, for the strain between the defect and its periodic copies, which the potential finds in a cell of 280 atoms.", "HSE06 samples the supercell's whole zone with one special k-point.", "The search follows a limited number of forms and hops, and can miss a lower path.", "Fixed settings of the search for hops, unless a run says otherwise: BFGS relaxes the defect's forms to 0.015 eV/Å or for 150 steps, whichever comes first. Each hop is first relaxed halfway along, in up to 5 of the roomiest ways past the atoms in between. Only hops that may bear on a barrier, and a few more, get a band, by one of those ways. Another way gets one only if its middle lies below that band's top, so a lower way can be missed. A band starts with 5 to 9 images between its ends, and has springs of 1 eV/Å² and the improved tangent. FIRE moves it to 0.3 eV/Å or for 25 steps, and then, with its top image climbing and looser limits for the others, to 0.04 eV/Å or for 80 steps. A band that passes a resting place is split there. A top image that hasn't settled is then moved on its own, by BFGS. A hop is given up if its ends relax to other places, if over 0.12 eV/Å is left on its top image, or if an atom jumps over 2.2 Å between images. In a larger cell BFGS relaxes each form and saddle to 0.01 eV/Å or for 110 steps, with a saddle kept from moving along its unstable mode, or along its band if none is found. It counts as lost there if its fastest atom's distance to one of its 4 nearest neighbours changes by over 0.3 Å. Any band still running 120 minutes into the search is stopped, and so is any relaxation at 180 minutes.", "Fixed settings of the denser bands in PET-MAD: up to 12 hops that still have no saddle, and may decide the easiest path or the barrier that was asked for, get such bands from two starts, and keep the lower. Those have 7 to 35 images between their ends, whatever number the run has set, and springs of 5 eV/Å². FIRE moves them whole for up to 250 steps, and only then do their top images climb, by BFGS. They are given up 220 minutes into the search, and in this potential the search's other two limits on time are 180 minutes longer than usual.", "Fixed settings of DFT's correction of a hop: it takes up to 10 quasi-Newton steps, which start from the potential's force constants and move no atom over 0.2 Å. They end once the next is predicted to change the energy by under 0.02 eV, or 0.06 after the last that is allowed, and that change is added. A saddle whose first forces reach 0.15 eV/Å (rms) is also tested by a step off it, if any step is left. HSE06 takes its own such steps after the semilocal functional's, from that one's geometry and force constants wherever it has settled the cell.", "The values leave out spin–orbit coupling.", "The remaining notes are on the crystal's structure and ground state.", "The gap in r²SCAN+rVV10 is typically 20 to 30% too narrow, by our tests.", "With spin–orbit coupling a gap in r²SCAN+rVV10 is usually too narrow, so it needn't be nearer the real one than the gap without."], "caution": "Some of these results are doubtful; see the notes after them.", "structure": {"cell": {"a": 6.157, "c": 12.335}, "sites": [["Zn", "2a", 0, 0, 0], ["In", "2b", 0, 0, 0.5], ["In", "2c", 0, 0.5, 0.25], ["Te", "8g", 0.2134, 0.2648, 0.8676]], "relaxed_in": "r²SCAN+rVV10", "starting_structure": "a calculated one from the Materials Project"}, "values": {"barrier_eV": 1.81, "path_crosses_the_crystal": "in the ab plane", "hops_calculated_in_DFT": [{"between": "two like interstitial sites", "length_Å": 6.16, "direction": "along a", "saddle_above_the_lowest_form_eV": 1.81}], "neighbours_of_the_moving_ion": {"at_the_limiting_saddle": "2 Te at 2.53 Å, 2 more Te at 3.00 to 3.06 Å and 3 In at 3.38 to 3.45 Å", "nearest_other_atom_there": "Zn at 3.37 Å", "nearest_Te_there_had_they_not_moved": "2.17 to 2.31 Å"}, "size_correction_in_the_barrier_eV": 0.06, "by_the_learned_potential_alone": {"barrier_eV": 1.71, "energies_along_the_limiting_hop_without_size_correction_eV": [0.0, 0.26, 1.14, 1.64, 1.57, 1.53, 1.65, 1.39, 0.53, 0.11, 0.0], "limiting_hop_bows_by_Å": 0.3}}, "ground_state": {"method": "r²SCAN+rVV10", "program": "dft", "energy_above_hull_meV_per_atom": 0, "magnetic_order": "none"}, "notes_on_the_results": {"notes": ["The supercell has 56 atoms and repeats every 12.3 Å, with the crystal's lattice held. The interstitial is made by adding Zn²⁺, against a uniform background charge, so no polaron goes with it. The lattice is r²SCAN+rVV10's, and HSE06's own could give another barrier. Nothing is added to HSE06 for the dispersion forces that the ground state's method has. The potential has no notion of charge, so its own energies may be those of another charge.", "As the potential relaxes it, without DFT, the interstitial is at (0.50, 0.00, 0.25), with 4 Te at 2.63 Å.", "The search tries no hop longer than 6.3 Å, and the 1.81 eV hop is nearly that long, so it may have missed a lower path.", "In the potential, and before any correction for the cell's size, the limiting hop has a resting place on the way, 0.12 eV below the saddle.", "For comparison, r²SCAN+rVV10 by the DFT code puts the limiting saddle 1.75 eV above the same form of the interstitial, with the same correction for the cell's size, where HSE06 has 1.81.", "On the interstitial as r²SCAN+rVV10 had relaxed it, HSE06 found forces of 0.09 eV/Å (rms), and took 1 step, which moved atoms by up to 0.02 Å. On the saddle as r²SCAN+rVV10 had relaxed it, HSE06 found forces of 0.09 eV/Å (rms), and took 1 step, which moved atoms by up to 0.06 Å.", "Of 2 candidate hops, the potential has a finished band for each. With no correction for the cell's size, it has the limiting hop's top at 1.65 eV. The lowest hop that this calculation left to the potential is one in which 2 atoms move together, by 4.36 and 4.35 Å, with its top at 1.99 eV.", "HSE06's barrier was sought only for the easiest path. In the semilocal functional, the easiest path takes 1.75 eV, and joining hops into one network in all three directions takes 2.07 eV, by a calculation that rests partly on structures which only the potential relaxed.", "To the potential this lattice is squeezed, with a mean pressure of 0.6 GPa, which can shift its own values.", "In the supercell the potential has 1.65 eV for the saddle that limits its own easiest path, and on the same structures, with no atom moved, a second potential, PET-OMat, has 1.34 eV."]}, "run_times": {"this_property": ["HSE06 single point, 5 runs: from 12 s (7 atoms, 3×3×3 k-mesh) to 1.8 min (57 atoms, 1 k-point, charged cell) on 16 vCPUs (AMD EPYC), summing to 6.1 min.", "r²SCAN+rVV10 single point (7 atoms, 3×3×3 k-mesh): 7 s on 4 vCPUs (Intel Xeon Platinum 8488C).", "The learned potential PET-MAD, relaxations and nudged elastic bands for an interstitial's hops, then single points of the smaller cell in PET-OMat (57 atoms, at least 2 paths, minima and saddles relaxed again with 281 atoms): 11 min on 16 vCPUs (AMD EPYC).", "The learned potential PET-MAD, finite-difference Hessian to precondition DFT's steps, 2 runs (57 atoms): 51 to 53 s each on 4 vCPUs (AMD EPYC).", "r²SCAN+rVV10 single point, 4 runs (57 atoms, 1 k-point, charged cell): 39 to 46 s each on 4 vCPUs (AMD EPYC), summing to 2.8 min.", "Together these used 4.9 vCPU-hours."]}}